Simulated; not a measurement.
{"formula": "La2FeCrO6", "space_group": "P2_1/c", "property": "dielectric response", "method": {"name": "r²SCAN+U (U = 2.5 eV on Fe and 1 eV on Cr) finite displacements for the vibrations and the Born charges, by forces and Berry phases, and HSE06 perturbation theory for the electronic permittivity, at 0 K, in its magnetic order", "program": "dft", "known_error": "In our tests of this method on magnetic insulators in which HSE06 gave a value, most of them with a U, the electronic permittivity was typically 5% from the measured one (12 crystals, whose mean errors reached 10%), and the static one typically 7% (15, many measured at room temperature, whose mean errors reached 21%)."}, "notes": ["Perturbation theory here doesn't take r²SCAN with spin, so the electronic permittivity is HSE06's, on the same structure.", "The indices and the reflectance, at normal incidence, hold well below the gap and above the vibrations, and the polarisability is by Clausius and Mossotti's relation. A single permittivity is a mean over directions, and the single index and the reflectance follow from the mean electronic permittivity. The principal indices are listed lowest first, and the birefringence is their spread.", "Tensors have x along a and y in the plane of a and b, and a Born tensor is that of the atom at its site's listed position, with a row for each direction of the field. An element's sites are numbered in the structure's order.", "The listed frequencies are harmonic, at Γ and transverse, with each degenerate set given once. Stability away from Γ wasn't calculated.", "The remaining notes are on the crystal's structure and ground state.", "In our tests on oxides, the gap in r²SCAN with a U missed measured ones by 0.5 eV on average, and was about as often too wide as too narrow.", "r²SCAN+U can choose the wrong magnetic order, or give one to a crystal that really has none."], "values": {"static_permittivity": 26.8, "electronic_permittivity": 5.13, "ionic_permittivity": 21.7, "refractive_index": 2.26, "principal_refractive_indices": [2.254, 2.259, 2.281], "birefringence": 0.026, "reflectance_below_the_gap": 0.15, "electronic_polarisability_Å3_per_formula_unit": 16.6, "static_permittivity_tensor": [[26.0, 0, -0.3], [0, 28.5, 0], [-0.3, 0, 26.0]], "electronic_permittivity_tensor": [[5.2, 0, 0], [0, 5.1, 0], [0, 0, 5.08]], "born_charges_e": [{"site": "La", "mean": 4.3, "tensor": [[4.5, 0.28, -0.01], [0.17, 4.24, 0.02], [0.02, 0, 4.17]]}, {"site": "Fe", "mean": 4.31, "tensor": [[4.36, 0.15, -0.21], [-0.04, 4.26, 0.08], [0.07, 0.05, 4.3]]}, {"site": "Cr", "mean": 3.21, "tensor": [[3.25, 0.09, 0.07], [0.05, 3.16, -0.09], [0.06, -0.03, 3.22]]}, {"site": "O1", "mean": -2.69, "tensor": [[-2.91, 0.59, 0.03], [0.57, -2.91, -0.12], [-0.04, -0.11, -2.25]]}, {"site": "O2", "mean": -2.68, "tensor": [[-2.88, -0.56, 0], [-0.6, -2.93, -0.09], [-0.03, -0.15, -2.24]]}, {"site": "O3", "mean": -2.69, "tensor": [[-2.52, 0.18, 0.04], [0.17, -2.12, 0.02], [-0.01, -0.02, -3.44]]}], "infrared_active_frequencies_cm-1": [85, 113, 118, 158, 162, 169, 179, 182, 223, 248, 253, 269, 273, 276, 284, 296, 308, 311, 322, 342, 362, 367, 376, 382, 415, 419, 483, 518, 525, 533, 533, 539, 551], "permittivity_that_each_adds": [0.03, 0.15, 0.48, 3.89, 3.62, 3.16, 0.07, 0.01, 0.12, 0.26, 0.0, 0.6, 0.66, 1.82, 1.77, 0.89, 0.03, 0.28, 0.22, 0.02, 0.51, 0.38, 0.52, 1.09, 0.04, 0.01, 0.03, 0.01, 0.41, 0.02, 0.35, 0.0, 0.26], "other_optical_frequencies_cm-1": [82, 103, 130, 136, 139, 140, 163, 177, 181, 266, 297, 309, 325, 355, 401, 413, 422, 485, 510, 514, 515, 631, 672, 694], "highest_polar_longitudinal_frequency_cm-1": 678}, "structure": {"cell": {"a": 5.539, "b": 5.546, "c": 9.59, "beta": 125.31}, "sites": [["La", "4e", 0.2438, 0.0298, 0.7501], ["Fe", "2a", 0, 0, 0], ["Cr", "2d", 0.5, 0, 0.5], ["O", "4e", 0.1805, 0.2153, 0.4605], ["O", "4e", 0.2454, 0.7194, 0.4605], ["O", "4e", 0.3262, 0.0137, 0.2522]], "relaxed_in": "r²SCAN+U (U = 2.5 eV on Fe and 1 eV on Cr)", "starting_structure": "a calculated one from the Materials Project"}, "ground_state": {"method": "r²SCAN+U", "program": "dft", "energy_above_hull_meV_per_atom": 9, "magnetic_order": "ferrimagnetic"}, "notes_on_the_results": {"notes": ["Of the 21.7 that the ions add to the mean permittivity, 3.89 comes from the vibration at 158 cm⁻¹ (kinetic energy 40% La, 32% O, 16% Fe and 12% Cr), 3.62 from that at 162 cm⁻¹ (38% La, 38% O, 13% Cr and 12% Fe) and 3.16 from that at 169 cm⁻¹ (39% La, 32% O, 15% Fe and 14% Cr). The lowest vibration that adds 0.1 or more is at 113 cm⁻¹ (85% La and 11% Fe), and adds 0.15. The polar vibrations' mean frequency, weighted by what each adds and taken over inverse squares, is 197 cm⁻¹.", "The lowest optical vibration's kinetic energy is 86% La and 14% O, and the highest one's 100% O.", "The structure's symmetry forbids piezoelectricity.", "For comparison, the crystal was relaxed again and calculated wholly in PBEsol, with a U of 2.8 eV on Cr and 3.5 eV on Fe. Its volume there is 1.6% smaller. Its gap on the k-mesh is then 1.61 eV. That gives a mean electronic permittivity of 6.56 and a static one of 28.6, with the lowest vibration at 84 cm⁻¹. That relaxation, and any run in PBEsol with phonons or Berry phases, count in this record's times, but not in its values."]}, "run_times": {"this_property": ["r²SCAN+U finite-difference Γ-point phonons with their ground state (20 atoms, 72 k-points, spin-polarised): 16 min on 16 vCPUs (Intel Xeon).", "r²SCAN+U single point with Berry-phase polarisation, 31 runs (20 atoms, 144 k-points, spin-polarised): 29 s to 2.1 min each on 16 vCPUs, summing to 31 min.", "HSE06 single point (20 atoms, 24 k-points, spin-polarised): 58 s on 16 vCPUs (Intel Xeon).", "HSE06 DFPT permittivity and Born charges with their ground state (20 atoms, 24 k-points, further k-points of its own for the field's response, spin-polarised): 5.7 min on 32 vCPUs (Intel Xeon).", "PBEsol+U single point (20 atoms, 36 k-points, spin-polarised): 18 s on 4 vCPUs (AMD EPYC).", "PBEsol+U single point (20 atoms, 150 k-points, spin-polarised): 13 s on 16 vCPUs (AMD EPYC).", "PBEsol+U relaxation (20 atoms, 36 k-points, spin-polarised, 5 steps): 16 s on 16 vCPUs (AMD EPYC).", "PBEsol+U single point with band energies, 3 runs (20 atoms, 150 k-points, spin-polarised): from 16 s (bands at 17 k-points) to 26 s (bands at 95 k-points) on 16 vCPUs (AMD EPYC), summing to 64 s.", "PBEsol+U DFPT Γ-point phonons, permittivity and Born charges with their ground state (20 atoms, 72 k-points, further k-points of its own for the field's response, spin-polarised): 2.6 min on 16 vCPUs (AMD EPYC).", "Together these used 17 vCPU-hours."]}}